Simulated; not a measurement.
{"formula": "TlAgB2Br8", "space_group": "R-3", "property": "orbital make-up of the electronic states", "method": {"name": "r²SCAN+rVV10, with Löwdin's projections of the states", "program": "our DFT code", "known_error": "In our tests on 61 crystals, our DFT code and VASP agreed within 0.05 eV on a centre and 1 point on a share nine times in ten, but another choice of orbitals often changes a share by 10 to 60% of itself, and typically moves a centre by 0.1 eV, or by 0.3 for an early metal's d and 0.7 for a metal's p."}, "notes": ["Our DFT code projects the states on free atoms' orbitals, made orthogonal by Löwdin's method, and our own script averages over energy, so counts and shares are approximate.", "A shell's centre is the mean energy of the middle 80% of its filled states, over all its element's atoms, and its marks are the means around their 10% and 90% points. Its count includes its share of the bonds, so a formally empty shell has one too.", "The shares of the highest filled and the lowest empty state are means over any states that are degenerate with them. Those within 0.3 eV can differ, since a flatter band nearby can outweigh that state.", "These states are calculated without spin–orbit coupling, which would split Br 4p and Tl 6p.", "The remaining notes are on the crystal's structure and ground state.", "r²SCAN+rVV10 puts Cu's and Ag's filled d levels too high, so such a compound's gap is typically 1 to 2 eV too narrow, and can close.", "With spin–orbit coupling a gap in r²SCAN+rVV10 is usually too narrow, so it needn't be nearer the real one than the gap without."], "caution": "Some of these results are doubtful; see the notes after them.", "structure": {"cell": {"a": 6.323, "c": 27.43}, "sites": [["Tl", "3a", 0, 0, 0], ["Ag", "3b", 0, 0, 0.5], ["B", "6c", 0, 0, 0.2531], ["Br", "6c", 0, 0, 0.3263], ["Br", "18f", 0.0218, 0.3141, 0.7711]], "relaxed_in": "r²SCAN+rVV10", "starting_structure": "a calculated one from the Alexandria database"}, "values": {"filled_shells": {"Tl 6s": {"electrons_per_atom": 2.0, "centre_eV": -3.55, "lower_mark_eV": -4.8, "upper_mark_eV": -1.0}, "Tl 6p": {"electrons_per_atom": 0.8, "centre_eV": null, "lower_mark_eV": null, "upper_mark_eV": -1.0}, "Ag 4d": {"electrons_per_atom": 9.9, "centre_eV": -2.02, "lower_mark_eV": -3.1, "upper_mark_eV": -0.5}, "B 2p": {"electrons_per_atom": 2.2, "centre_eV": null, "lower_mark_eV": null, "upper_mark_eV": -3.2}, "Br 4p": {"electrons_per_atom": 5.2, "centre_eV": -2.15, "lower_mark_eV": -5.0, "upper_mark_eV": -0.5}}, "shares_within_0.3_eV_of_the_valence_band_top_percent": {"Br 4p": 72, "Ag 4d": 26, "Tl 6s": 1, "the rest": 1}, "shares_within_0.3_eV_of_the_conduction_band_bottom_percent": {"Tl 6p": 23, "Br 4p": 11, "B 2p": 4, "the rest": 62}, "shares_of_the_highest_filled_state_percent": {"Br 4p": 70, "Ag 4d": 28, "the rest": 1}, "shares_of_the_lowest_empty_state_percent": {"Tl 6p": 29, "Br 4p": 6, "B 2p": 2, "the rest": 62}}, "ground_state": {"method": "r²SCAN+rVV10", "program": "our DFT code", "energy_above_hull_meV_per_atom": 10, "magnetic_order": "none"}, "notes_on_the_results": {"notes": ["Part of Tl 6p lies far down, among the s bands, which pull its lower mark down to −15.2 eV, and can pull its centre too, which comes out at −4.29 eV, so neither is given as a value.", "Part of B 2p lies far down, among the s bands, which pull its lower mark down to −14.5 eV, and can pull its centre too, which comes out at −6.79 eV, so neither is given as a value.", "Energies are from the valence-band top, and states are counted down to −12 eV, or −17 for Tl 6s, Tl 6p, B 2p and Br 4p. A shell may have gaps between its marks, so its centre is a mean and needn't be a level. Weight in a distant band can pull a mark far out, and the centre too.", "The rest of the states lies in shells that aren't named, such as most elements' outer s, or in no orbital, as between the atoms. At the conduction-band bottom it is so large that the named shells are a poor description. Most metals' empty p shells aren't projected on, so their neighbours' counts and shares take in part of that weight."]}, "run_times": {"this_property": ["Our DFT code, r²SCAN+rVV10 single point with density of states (12 atoms, 5×5×5 k-mesh, 11×11×11 k-mesh for the density of states): 43 s on 16 vCPUs (Intel Xeon)."]}}